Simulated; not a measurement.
{"formula": "Ca4GeAs", "space_group": "P4/mmm", "property": "optical response and colour of a metal", "method": {"name": "r²SCAN", "program": "dft", "known_error": "In our tests on 21 metals, its reflectance near 633 nm missed the measured one by 4 percentage points in the median, but by 19 to 28 in copper, TiN and AuAl₂, and in an earlier test by 38 in VN."}, "notes": ["The spectrum is that of independent particles, without local fields or spin–orbit coupling. The free electrons' damping isn't calculated, but taken as 0.1 eV. The transitions between bands are smeared by 0.1 eV, and their lifetimes, which would smooth peaks and dips, are left out.", "A reflectance is a flat surface's at normal incidence, and the colour is that of its mirror reflection in daylight. They and ε are means over polarisations. The film is free-standing and has that mean ε, and the sunlight is AM1.5G. The sphere is far smaller than the wavelength, and a value for a range is a mean over photon energy.", "The lowest plasmon is taken as the first energy at which ε₁ rises through zero with an ε₂ under 2, or under 5 if that zero is sharp. The strongest peak of energy loss can lie far higher."], "structure": {"cell": {"a": 5.001, "c": 7.056}, "sites": [["Ca", "4i", 0, 0.5, 0.2478], ["Ge", "1a", 0, 0, 0], ["As", "1d", 0.5, 0.5, 0.5]], "relaxed_in": "r²SCAN", "starting_structure": "a guess, made by putting other elements into a known structure and scaling its cell"}, "values": {"unscreened_plasma_energy_of_free_electrons_eV": 2.61, "least_unscreened_plasma_energy_over_polarisations_eV": 2.52, "polarisation_of_plasmon_and_onset": "none, as they are those of the mean ε", "lowest_plasmon_eV": 0.89, "interband_onset_eV": null, "width_of_clear_window_above_plasmon_eV": 0.56, "reflectance_percent": {"450 nm": 31, "550 nm": 30, "633 nm": 27, "650 nm": 27}, "permittivity_at_633_nm": {"ε1": 8.0, "ε2": 4.3}, "interband_ε2": {"0.5 eV": 0.4, "0.75 eV": 0.14, "1 eV": 0.11, "1.25 eV": 0.09, "1.5 eV": 1.7, "2 eV": 4.2, "3 eV": 7.5, "5 eV": 7.7}, "colour_CIELAB": {"L*": 61, "a*": -3, "b*": -2, "C*": 4}, "sunlight_absorbed_by_an_opaque_piece_percent": 70, "daylight_through_a_10_nm_film_percent": 53, "width_of_hyperbolic_range_eV": 0.0, "absorption_of_a_small_sphere_in_water_um2_per_um3": {"400 to 700 nm": 9.5, "700 to 1350 nm": 2.4}, "mean_interband_ε2_from_800_to_2500_nm": 0.34}, "ground_state": {"method": "r²SCAN", "program": "dft", "energy_above_hull_meV_per_atom": 21, "magnetic_order": "none"}, "notes_on_the_results": {"notes": ["The free electrons' plasma energy is 2.61 eV (2.5 across c and 2.8 along c). With the transitions between bands, the lowest plasmon lies at 0.89 eV, where the mean ε₁ rises through zero and ε₂, with the free electrons' part, is 1.1. By axis, the lowest plasmons are: 0.86 eV across c and 0.95 eV along c.", "Up to 8 eV, the mean ε₂ of the transitions between bands has local peaks of 11 at 3.8 eV and 7.7 at 5.0 eV. It is already over 1 at 0.3 eV, the lowest energy that is looked at, so no onset is given. But it falls under 1 higher up. Counting only energies below 5 eV, it stays there longest from 0.39 eV, and that stretch ends at 1.45 eV. It stays under 1 from the plasmon up to 1.45 eV, which is a clear window of 0.56 eV.", "Between 0.5 and 5 eV, a small sphere of it in water absorbs with its most prominent peak at 0.75 eV, where its cross-section for each volume is 36 μm² per μm³ and ε is −2.9 + 1.7i for the polarisation that absorbs most. By 5 eV that cross-section has risen further, to 58. The sphere's plasmon needs ε₁ near −3.5 and a small ε₂.", "From 3.93 eV to 4.54 eV, ε₁ is negative for one polarisation and positive for another, and that is the widest of several such stretches. But to count as hyperbolic it has to be larger in size than ε₂ in both, and no such range is 0.05 eV wide. Within that stretch it comes nearest at 4.36 eV, where ε is 1.8 + 6.4i across c and −1.6 + 5.7i along c."]}, "run_times": {"this_property": ["r²SCAN single point with independent-particle optics (6 atoms, 360 k-points, 180-point k-mesh for the optics, 105 bands, k·p interpolation between the k-points): 48 s on 4 vCPUs (AMD EPYC)."]}}